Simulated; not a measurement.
{"formula": "KCuF3", "space_group": "P4/mbm", "property": "magnetic ordering temperature, exchange couplings and magnons", "method": {"name": "r²SCAN+U (U = 3 eV on Cu) fit to collinear orders' energies, with a classical Monte Carlo", "program": "The DFT code and UppASD 6.0.2", "known_error": "Our tests had too few crystals with such spins to give its error."}, "notes": ["The couplings are from the energies of collinear orders, with the relaxed crystal held. 14 runs were made, in cells of up to 20 atoms. The k-meshes have 32 to 72 points.", "The Curie–Weiss temperature is much rougher than an ordering temperature, and can have the wrong sign where couplings compete.", "With the same couplings, quantum spins S would have mean-field and Curie–Weiss temperatures (S + 1)/S times as large as these classical ones.", "With a U the couplings and magnons may still be too strong. Classical spins order too low, which can hide that in the temperature.", "The remaining notes are on the crystal's structure and ground state.", "In our tests on five chlorides and bromides, the gap in r²SCAN with a U was up to 1.5 eV too narrow. We have tested no fluoride, whose gap may be several eV too narrow.", "r²SCAN+U can choose the wrong magnetic order, or give one to a crystal that really has none."], "structure": {"cell": {"a": 5.823, "c": 3.928}, "sites": [["K", "2a", 0, 0, 0], ["Cu", "2c", 0, 0.5, 0.5], ["F", "2d", 0, 0.5, 0], ["F", "4h", 0.2288, 0.7288, 0.5]], "relaxed_in": "r²SCAN+U (U = 3 eV on Cu)", "starting_structure": "a calculated one from the Materials Project"}, "values": {"neel_temperature_K": null}, "measured": ["The measured magnetic order is antiferromagnetic, in an A-type pattern, down to 4.4 K, by neutron diffraction, on a sample of two mixed polytypes (Hutchings et al., Physical Review, 1969).", "The measured Néel temperature is 22 ± 4 K, assigned tentatively to this polytype, by neutron diffraction, on a sample of two mixed polytypes (Hutchings et al., Physical Review, 1969).", "A real order can be non-collinear, or repeat over a longer distance than any of the few arrangements that are calculated."], "ground_state": {"method": "r²SCAN+U", "program": "dft", "energy_above_hull_meV_per_atom": 0, "magnetic_order": "antiferromagnetic"}, "notes_on_the_results": {"notes": ["Without a U, this fit gave KCuF₃ five times its measured temperature, so with spins on Cu none of the figures below is given as a value.", "They are fitted to E = −Σ J e·e over pairs of unit vectors, so a positive J favours parallel spins. There are 5 couplings, out to 7.0 Å, which take in those of longer bonds. Of the couplings, 2 are too small to tell from none, and taken as none. The fit misses the energies by 0.15 meV per spin, where those energies span 32 meV per spin. The spins are Cu 1.0 μB, by the orders' net moments.", "The chief couplings in meV, each with the first atom's number of such neighbours and how their spins lie: Cu–Cu −14.5 (2 at 3.93 Å, opposed), +0.9 (4 at 4.12 Å, parallel), −0.22 (8 at 5.69 Å, opposed).", "All of one atom's couplings add up to: Cu +34.1 meV. In such a sum each counts as positive where it favours this order. In the model, parallel spins lie 31 meV per spin above this order, with the structure held.", "In the model this order is stable against every small turn, so no spiral, canting or other order lies lower.", "In a classical Monte Carlo (UppASD) it orders at 63 K, against 132 K in mean field. The Curie–Weiss temperature is −105 K for these classical spins.", "Magnons, by UppASD's linear spin-wave theory without anisotropy: their band is 75 meV wide, and long waves travel at 37 km/s in the fastest direction and 11 in the slowest."]}, "run_times": {"this_property": ["r²SCAN+U single point, 14 runs (spin-polarised): from 10 s (10 atoms, 72 k-points) to 31 s (20 atoms, 36 k-points) on 4 vCPUs (AMD EPYC), summing to 4.7 min.", "UppASD, classical Heisenberg Monte Carlo temperature scan with the model's ground state and spin waves (4 spins and 28 couplings per cell, supercells of some thousands of spins): 32 s on 16 vCPUs (AMD EPYC).", "Together these used 27 vCPU-minutes."]}}